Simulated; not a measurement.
{"formula": "CuMoF6", "space_group": "P-1", "property": "orbital make-up of the electronic states", "method": {"name": "r²SCAN+U (U = 2.7 eV on Mo), with Löwdin's projections of the states", "program": "our DFT code", "known_error": "In our tests on eleven compounds of Cr to Ni, VASP's U, which acts on other orbitals than our DFT code's, gave the d states 1 to 9 points more of the valence edge, in one made the lowest empty state another band's, and moved the d states' centre up by up to 0.4 eV and the anion's p down by up to 0.6 in the five where those were compared, while another choice of orbitals often changes a share by 10 to 60% of itself."}, "notes": ["Our DFT code projects the states on free atoms' orbitals, made orthogonal by Löwdin's method, and our own script averages over energy, so counts and shares are approximate.", "A shell's centre is the mean energy of the middle 80% of its filled states, over all its element's atoms, and its marks are the means around their 10% and 90% points. Its count includes its share of the bonds, so a formally empty shell has one too.", "What a shell has below the lowest energy that is counted, as in the 2s bands of N, O and F, is left out, so its count can be short.", "Energies are from the valence-band top, and states are counted down to −12 eV. A shell may have gaps between its marks, so its centre is a mean and needn't be a level. Weight in a distant band can pull a mark far out, and the centre too.", "The U lowers the filled states of the shell that it acts on and raises the empty ones, so these figures depend on its size.", "The shares of the highest filled and the lowest empty state are means over any states that are degenerate with them. Those within 0.3 eV can differ, since a flatter band nearby can outweigh that state.", "The rest of the states lies in shells that aren't named, such as most elements' outer s, or in no orbital, as between the atoms. Most metals' empty p shells aren't projected on, so their neighbours' counts and shares take in part of that weight.", "The remaining notes are on the crystal's structure and ground state.", "The gap in r²SCAN+U may be too narrow, but a U on Mo or W can also open a gap in a crystal that is really a metal.", "r²SCAN+U can choose the wrong magnetic order, or give one to a crystal that really has none."], "caution": "The crystal's structure or ground state is in some doubt; see the notes after the results.", "structure": {"cell": {"a": 4.938, "b": 5.077, "c": 5.443, "alpha": 62.46, "beta": 88.78, "gamma": 61.71}, "sites": [["Cu", "1a", 0, 0, 0], ["Mo", "1f", 0.5, 0, 0.5], ["F", "2i", 0.1234, 0.1226, 0.2601], ["F", "2i", 0.2404, 0.1438, 0.7559], ["F", "2i", 0.4114, 0.4668, 0.2615]], "relaxed_in": "r²SCAN+U (U = 2.7 eV on Mo)", "starting_structure": "a calculated one from the Materials Project"}, "values": {"filled_shells": {"Cu 3d": {"electrons_per_atom": 9.1, "centre_eV": -2.15, "lower_mark_eV": -5.3, "upper_mark_eV": -0.8}, "Mo 4d": {"electrons_per_atom": 3.4, "centre_eV": -4.07, "lower_mark_eV": -7.0, "upper_mark_eV": -0.3}, "F 2p": {"electrons_per_atom": 5.6, "centre_eV": -4.66, "lower_mark_eV": -6.6, "upper_mark_eV": -3.0}}, "shares_within_0.3_eV_of_the_valence_band_top_percent": {"Cu 3d": 35, "Mo 4d": 32, "F 2p": 30, "the rest": 3}, "shares_within_0.3_eV_of_the_conduction_band_bottom_percent": {"Cu 3d": 71, "F 2p": 19, "Mo 4d": 7, "the rest": 4}, "shares_of_the_highest_filled_state_percent": {"Mo 4d": 38, "F 2p": 32, "Cu 3d": 26, "the rest": 4}, "shares_of_the_lowest_empty_state_percent": {"Cu 3d": 68, "F 2p": 17, "Mo 4d": 10, "the rest": 4}, "other_spins_edge_below_the_valence_band_top_eV": 1.04, "other_spins_edge_above_the_conduction_band_bottom_eV": 1.86, "top_and_bottom_have_opposite_spins": false}, "ground_state": {"method": "r²SCAN+U", "program": "our DFT code", "energy_above_hull_meV_per_atom": 0, "magnetic_order": "ferrimagnetic"}, "notes_on_the_results": {"notes": ["The remaining notes are on the crystal's structure and ground state.", "The electrons with a U may settle in several states, and this is the lowest that a search found in this cell."]}, "run_times": {"this_property": ["Our DFT code, r²SCAN+U single point with density of states (8 atoms, 336 k-points, 2,340-point k-mesh for the density of states, spin-polarised): 67 s on 16 vCPUs (AMD EPYC)."]}}